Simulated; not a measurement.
{"material": "Pt(111) on TiO₂-ended BaTiO₃(001) (cubic perovskite structure)", "family": "metal films on oxides and halides", "design": {"metal": "Pt(111)", "substrate": "BaTiO3(001):TiO2"}, "interface": "Pt(111) on TiO₂-ended BaTiO₃(001) (cubic perovskite structure)", "metal_structure": "fcc", "model": "A clean film on a clean face, at 0 K. It is strained to a common cell with at least six of its atoms to a layer, and never to a smaller one or a multiple of that, even where the two lattices match, so it usually meets the face at many different sites. The work of adhesion is the work to part them, or twice the metal's surface energy if that is less. The contact angle follows from it by the Young–Dupré equation.", "method": "r²SCAN+rVV10 with PAW at 450 eV, in the DFT code. The learned potential PET-MAD searched for the face's reconstruction and the film's placing, and DFT relaxed the lowest that it found, with the ceramic's lower half held and the film's outer layers rigid. There is no dipole correction. Each material's crystal and surface energy, and an insulator's band edges, were calculated once beforehand, and aren't among this design's timed runs.", "check_against_measurements": {"summary": "The work of adhesion was compared with published wetting, mostly read at second hand (Harding 1970, Ogino 1973, Li 1992, Gladkikh 2015, and others). Nearly all is of liquid drops, whose works were divided by 0.78, the median ratio of the liquids' measured tensions to the calculated surface energies. On 46 pairs, changes were 0.73 J/m² off, against 0.84 for predicting none, but changes of substrate alone were no better than predicting none, and Fe, Co and Ni on silica came out about 1 J/m² too low. So the least change is supported only for a change of metal. A single contact angle, fitted to all pairs, does better, at 0.60. Pairs that reacted in the laboratory were left out, though some are allowed here, such as Ti on MgO. The angle was not scored, and the height and the barrier are unchecked. Three pairs that were found later, on Y₂O₃ and BaTiO₃, were missed by 0.4 to 0.6 J/m², and leave those figures nearly as they are. Only 16 of the listed crystals were compared, so the rest are unchecked, as are films of Sb, Bi and compounds.", "properties": {"work of adhesion": {"bar": "missed, with an error in a change of 0.73 J/m² where at most 0.45 was allowed, and 73% of signs right where 80% were needed", "least_change_taken_as_resolved": "0.8 J/m²"}}, "failed": {"a work of adhesion's change between two substrates": "an error in a change of 0.68 J/m², against a bar of 0.45 and 0.60 for predicting no change"}}, "warnings": ["A barrier below about 1 eV may be no barrier at all, since r²SCAN's Fermi level stops near its own conduction edge, which lies up to 0.8 eV below HSE06's.", "There is no Hubbard U, and no spin unless the metal is a magnet, so electrons that pass to the oxide's cations are poorly described."], "work_of_adhesion_J_per_m2": 1.36, "work_to_part_J_per_m2": 1.36, "work_to_part_before_sides_relax_J_per_m2": 1.76, "work_to_part_by_PET_MAD_J_per_m2": 0.85, "given_back_as_sides_relax_J_per_m2": {"film": 0.07, "ceramic": 0.33}, "contact_angle_degrees": 111, "metal_surface_energy_J_per_m2": 2.1, "ceramic_surface_energy_mean_of_both_faces_J_per_m2": 1.28, "first_layer_above_highest_ceramic_atom_angstrom": 2.24, "first_layer_to_nearest_ceramic_atom": {"Pt–Ba": {"least_angstrom": 4.5, "mean_angstrom": 4.69, "film_atoms": 12, "film_atoms_near_the_least": 9, "near_means_within_angstrom": 0.35}, "Pt–O": {"least_angstrom": 2.15, "mean_angstrom": 2.7, "film_atoms": 12, "film_atoms_near_the_least": 4, "near_means_within_angstrom": 0.35}, "Pt–Ti": {"least_angstrom": 2.6, "mean_angstrom": 2.98, "film_atoms": 12, "film_atoms_near_the_least": 7, "near_means_within_angstrom": 0.35}}, "in_the_top_angstrom_of_a_cell_of_the_bare_face": "2 O and 1 Ti", "area_angstrom2": 79.3, "film_principal_strains": [0.0144, -0.0239], "angle_as_laid_between_film_shortest_in_plane_bond_and_face_shortest_repeat_degrees": 14.0, "k_mesh": [5, 2, 1], "electron_barrier_with_HSE06_edges_eV": 0.62, "ceramic_HSE06_gap_on_its_mesh_eV": 3.25, "barrier_range_over_the_middle_atoms_eV": 0.47, "barrier_definition": "The bulk's HSE06 conduction edge, lined up on the electrostatic potential at the slab's middle atoms, less the slab's r²SCAN+rVV10 Fermi level. The range is the span of those atoms' line-ups. That span is between single sites of a thin, relaxed slab, and isn't the mean's error. In 173 test designs the innermost atoms alone moved the mean by at most about 0.25 eV.", "bulk_HSE06_and_r2SCAN_edges_seconds_on_16_CPUs": 14, "structure_relaxed_by_PET_MAD": {"cell_angstrom": [[3.982, 3.982, 0.0], [-7.965, 11.947, 0.0], [0.0, 0.0, 30.336]], "elements": ["Ba", "Ba", "Ba", "Ba", "Ba", "O", "O", "O", "O", "O", "Ti", "Ti", "Ti", "Ti", "Ti", "O", "O", "O", "O", "O", "O", "O", "O", "O", "O", "Ba", "Ba", "Ba", "Ba", "Ba", "O", "O", "O", "O", "O", "Ti", "Ti", "Ti", "Ti", "Ti", "O", "O", "O", "O", "O", "O", "O", "O", "O", "O", "Ba", "Ba", "Ba", "Ba", "Ba", "O", "O", "O", "O", "O", "Ti", "Ti", "Ti", "Ti", "Ti", "O", "O", "O", "O", "O", "O", "O", "O", "O", "O", "Pt", "Pt", "Pt", "Pt", "Pt", "Pt", "Pt", "Pt", "Pt", "Pt", "Pt", "Pt", "Pt", "Pt", "Pt", "Pt", "Pt", "Pt", "Pt", "Pt", "Pt", "Pt", "Pt", "Pt", "Pt", "Pt", "Pt", "Pt", "Pt", "Pt", "Pt", "Pt", "Pt", "Pt", "Pt", "Pt", "Pt", "Pt", "Pt", "Pt", "Pt", "Pt", "Pt", "Pt", "Pt", "Pt", "Pt", "Pt"], "positions_angstrom": [[-3.976, 7.972, 5.522], [-3.976, 11.954, 5.522], [0.006, 0.007, 5.522], [0.006, 3.989, 5.522], [0.006, 7.972, 5.522], [-1.995, 9.952, 5.5], [-5.978, 9.952, 5.5], [1.987, 1.987, 5.5], [1.987, 5.97, 5.5], [-1.995, 5.97, 5.5], [-1.978, 9.97, 7.386], [-5.96, 9.97, 7.386], [2.004, 2.006, 7.386], [2.004, 5.988, 7.386], [-1.978, 5.988, 7.386], [-3.99, 9.952, 7.413], [-3.99, 13.934, 7.413], [-0.008, 1.987, 7.413], [-0.008, 5.969, 7.413], [-0.008, 9.952, 7.413], [-1.995, 7.957, 7.413], [-1.995, 11.939, 7.413], [-5.978, 11.939, 7.413], [1.987, 3.974, 7.413], [-1.995, 3.974, 7.413], [-3.982, 7.965, 9.457], [-3.982, 11.947, 9.457], [0.0, 0.0, 9.457], [0.0, 3.982, 9.457], [0.0, 7.965, 9.457], [-1.991, 9.956, 9.457], [-5.974, 9.956, 9.457], [1.991, 1.991, 9.457], [1.991, 5.974, 9.457], [-1.991, 5.974, 9.457], [-2.062, 9.895, 11.402], [-6.027, 9.892, 11.415], [1.928, 1.937, 11.415], [1.93, 5.902, 11.404], [-2.068, 5.897, 11.431], [-3.934, 9.989, 11.434], [-3.921, 13.974, 11.478], [0.053, 2.02, 11.436], [0.059, 5.984, 11.458], [-3.95, 5.997, 11.454], [-1.982, 8.026, 11.458], [-1.962, 12.0, 11.438], [-5.937, 12.008, 11.479], [2.024, 4.031, 11.432], [-1.968, 4.017, 11.455], [-4.02, 7.946, 13.491], [-3.959, 11.927, 13.477], [-7.981, 11.968, 13.476], [-0.016, 3.943, 13.489], [-0.041, 7.926, 13.434], [-2.03, 10.031, 13.522], [-5.875, 9.925, 13.49], [1.963, 2.091, 13.485], [2.067, 5.936, 13.515], [-1.988, 5.983, 13.42], [-1.999, 9.793, 15.432], [-6.068, 10.004, 15.399], [-5.921, 13.844, 15.393], [1.827, 5.972, 15.425], [-2.112, 5.856, 15.355], [-3.904, 10.12, 15.658], [-3.92, 13.98, 15.28], [0.168, 2.064, 15.676], [0.038, 5.962, 15.332], [0.037, 9.961, 15.33], [-2.007, 8.001, 15.343], [-1.92, 12.111, 15.684], [-5.935, 12.01, 15.279], [2.159, 4.061, 15.652], [-1.986, 4.02, 15.321], [1.158, 9.132, 18.075], [1.78, 6.514, 18.049], [-5.557, 15.789, 17.751], [-2.86, 15.102, 17.956], [-2.184, 12.362, 17.773], [-1.474, 9.763, 18.066], [3.14, 11.118, 18.063], [3.762, 8.494, 18.052], [-3.586, 17.773, 17.765], [-0.872, 17.095, 17.962], [-0.188, 14.369, 17.756], [0.498, 11.751, 18.07], [1.664, 10.666, 20.356], [2.359, 7.987, 20.355], [-4.927, 17.272, 20.217], [-2.305, 16.635, 20.251], [-1.633, 13.995, 20.163], [-1.01, 11.359, 20.315], [-0.332, 8.674, 20.357], [4.35, 9.979, 20.351], [-2.933, 19.263, 20.212], [-4.298, 14.644, 20.243], [0.359, 15.981, 20.177], [0.98, 13.347, 20.311], [2.167, 12.203, 22.569], [2.831, 9.548, 22.569], [3.495, 6.893, 22.569], [-1.815, 18.176, 22.569], [-1.151, 15.521, 22.569], [-0.488, 12.866, 22.569], [0.176, 10.211, 22.569], [0.84, 7.556, 22.569], [1.504, 4.902, 22.569], [-3.806, 16.185, 22.569], [-3.143, 13.53, 22.569], [-2.479, 10.875, 22.569], [1.282, 9.105, 24.836], [1.946, 6.45, 24.836], [-5.355, 15.742, 24.836], [-2.7, 15.079, 24.836], [-2.036, 12.424, 24.836], [-1.373, 9.769, 24.836], [3.274, 11.096, 24.836], [3.937, 8.441, 24.836], [-3.364, 17.734, 24.836], [-0.709, 17.07, 24.836], [-0.045, 14.415, 24.836], [0.619, 11.76, 24.836]]}, "structure_relaxed_by_DFT": {"cell_angstrom": [[3.982, 3.982, 0.0], [-7.965, 11.947, 0.0], [0.0, 0.0, 30.336]], "elements": ["Ba", "Ba", "Ba", "Ba", "Ba", "O", "O", "O", "O", "O", "Ti", "Ti", "Ti", "Ti", "Ti", "O", "O", "O", "O", "O", "O", "O", "O", "O", "O", "Ba", "Ba", "Ba", "Ba", "Ba", "O", "O", "O", "O", "O", "Ti", "Ti", "Ti", "Ti", "Ti", "O", "O", "O", "O", "O", "O", "O", "O", "O", "O", "Ba", "Ba", "Ba", "Ba", "Ba", "O", "O", "O", "O", "O", "Ti", "Ti", "Ti", "Ti", "Ti", "O", "O", "O", "O", "O", "O", "O", "O", "O", "O", "Pt", "Pt", "Pt", "Pt", "Pt", "Pt", "Pt", "Pt", "Pt", "Pt", "Pt", "Pt", "Pt", "Pt", "Pt", "Pt", "Pt", "Pt", "Pt", "Pt", "Pt", "Pt", "Pt", "Pt", "Pt", "Pt", "Pt", "Pt", "Pt", "Pt", "Pt", "Pt", "Pt", "Pt", "Pt", "Pt", "Pt", "Pt", "Pt", "Pt", "Pt", "Pt", "Pt", "Pt", "Pt", "Pt", "Pt", "Pt"], "positions_angstrom": [[-3.976, 7.972, 5.522], [-3.976, 11.954, 5.522], [0.006, 0.007, 5.522], [0.006, 3.989, 5.522], [0.006, 7.972, 5.522], [-1.995, 9.952, 5.5], [-5.978, 9.952, 5.5], [1.987, 1.987, 5.5], [1.987, 5.97, 5.5], [-1.995, 5.97, 5.5], [-1.978, 9.97, 7.386], [-5.96, 9.97, 7.386], [2.004, 2.006, 7.386], [2.004, 5.988, 7.386], [-1.978, 5.988, 7.386], [-3.99, 9.952, 7.413], [-3.99, 13.934, 7.413], [-0.008, 1.987, 7.413], [-0.008, 5.969, 7.413], [-0.008, 9.952, 7.413], [-1.995, 7.957, 7.413], [-1.995, 11.939, 7.413], [-5.978, 11.939, 7.413], [1.987, 3.974, 7.413], [-1.995, 3.974, 7.413], [-3.982, 7.965, 9.457], [-3.982, 11.947, 9.457], [0.0, 0.0, 9.457], [0.0, 3.982, 9.457], [0.0, 7.965, 9.457], [-1.991, 9.956, 9.457], [-5.974, 9.956, 9.457], [1.991, 1.991, 9.457], [1.991, 5.974, 9.457], [-1.991, 5.974, 9.457], [-2.06, 9.898, 11.401], [-6.025, 9.896, 11.408], [1.932, 1.939, 11.408], [1.934, 5.903, 11.402], [-2.062, 5.901, 11.416], [-3.941, 9.984, 11.423], [-3.927, 13.97, 11.466], [0.049, 2.014, 11.426], [0.053, 5.981, 11.442], [-3.951, 5.993, 11.443], [-1.982, 8.017, 11.442], [-1.967, 11.995, 11.427], [-5.94, 12.0, 11.466], [2.021, 4.022, 11.422], [-1.97, 4.012, 11.443], [-4.02, 7.952, 13.481], [-3.96, 11.928, 13.477], [-7.98, 11.966, 13.477], [-0.009, 3.941, 13.481], [-0.036, 7.926, 13.422], [-2.029, 10.02, 13.474], [-5.887, 9.929, 13.465], [1.967, 2.076, 13.462], [2.059, 5.932, 13.473], [-1.978, 5.984, 13.398], [-1.985, 9.8, 15.399], [-6.052, 9.992, 15.374], [-5.929, 13.856, 15.37], [1.839, 5.976, 15.399], [-2.097, 5.864, 15.32], [-3.91, 10.1, 15.597], [-3.929, 13.962, 15.276], [0.149, 2.058, 15.615], [0.026, 5.952, 15.318], [0.033, 9.95, 15.278], [-2.009, 7.986, 15.318], [-1.918, 12.086, 15.613], [-5.946, 11.998, 15.277], [2.145, 4.048, 15.6], [-1.991, 4.011, 15.278], [1.189, 9.139, 17.956], [1.826, 6.517, 17.942], [-5.498, 15.784, 17.72], [-2.8, 15.094, 17.848], [-2.135, 12.38, 17.731], [-1.434, 9.769, 17.953], [3.18, 11.136, 17.947], [3.801, 8.506, 17.944], [-3.531, 17.768, 17.73], [-0.825, 17.098, 17.867], [-0.141, 14.389, 17.718], [0.545, 11.752, 17.94], [1.673, 10.684, 20.233], [2.355, 8.014, 20.231], [-4.937, 17.289, 20.14], [-2.308, 16.657, 20.13], [-1.642, 14.004, 20.096], [-0.995, 11.368, 20.185], [-0.318, 8.686, 20.239], [4.342, 10.004, 20.226], [-2.953, 19.286, 20.134], [-4.304, 14.665, 20.124], [0.354, 15.987, 20.108], [0.989, 13.353, 20.18], [2.149, 12.222, 22.444], [2.812, 9.567, 22.444], [3.476, 6.912, 22.444], [-1.834, 18.195, 22.444], [-1.17, 15.54, 22.444], [-0.506, 12.885, 22.444], [0.158, 10.23, 22.444], [0.821, 7.576, 22.444], [1.485, 4.921, 22.444], [-3.825, 16.204, 22.444], [-3.161, 13.549, 22.444], [-2.497, 10.894, 22.444], [1.264, 9.124, 24.71], [1.928, 6.469, 24.71], [-5.374, 15.762, 24.71], [-2.718, 15.098, 24.71], [-2.055, 12.443, 24.71], [-1.391, 9.788, 24.71], [3.255, 11.116, 24.71], [3.919, 8.46, 24.71], [-3.382, 17.753, 24.71], [-0.727, 17.089, 24.71], [-0.064, 14.434, 24.71], [0.6, 11.779, 24.71]]}, "run_times": ["search of a film's placings with PET-MAD (123 atoms): 136 s on 16 vCPUs (AMD EPYC).", "r²SCAN+rVV10 relaxation of a slab, 5 runs (48 to 123 atoms): 84 to 535 s each on 16 vCPUs (AMD EPYC).", "r²SCAN+rVV10 levels of a slab (123 atoms): 181 s on 16 vCPUs (AMD EPYC)."]}